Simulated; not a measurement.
{"series": "Ti(N(CH3)2)3(Cp)* → Ti(CH3NCH2)(N(CH3)2)2(Cp)* + H* (Cp is cyclopentadienyl, C5H5) on C54-TiSi₂(111)", "what_changes": "the layer that covers the face", "about": "These values are gathered from the members' own records, and the series may have further members that aren't given here. A pair of members is compared in the methods that have both. The methods disagree on it if two put it in opposite orders, each by more than any stated margin, and it's otherwise too close to tell if one is within that margin. Signs are counted likewise. A percentage is null where the mean size is within the margin. Agreement between methods doesn't show that they're right.", "quantities": [{"quantity": "the top above the free molecule, in eV", "methods_and_checks": ["Plane-wave PAW DFT. rev-vdW-DF2 made the structures and vibrations, from starts that learned potentials proposed, and r²SCAN+rVV10, optB88-vdW and RPBE are single points on those structures. optB88-vdW is close kin to rev-vdW-DF2, so their agreement shows little. RPBE has no dispersion, so it binds large fragments too weakly, to the slab and to each other. A star marks what is adsorbed. Energies are electronic, with no zero-point energy unless they say so. PET-MAD ran with D3 dispersion. A covered cell keeps its whole layer, and no barrier to getting through that is counted. Against 15 barriers of small molecules on Ru, Rh, Ir and NiAl, derived from measurements (three are those of functionals that match molecular beams, one of them RPBE), the mean absolute error was 0.41 eV (46% of the mean size) in rev-vdW-DF2, 0.50 (55%) in r²SCAN+rVV10, 0.35 (39%) in optB88-vdW and 0.16 (18%) in RPBE. On average rev-vdW-DF2 put the 7 from the gas 0.56 eV (77%) too low, the 5 splittings on the surface 0.29 eV (31%) too low and the 3 recombinations 0.28 eV (22%) too high. In rev-vdW-DF2, 29 differences between them of over 0.2 eV (0.87 on average) were 58% off, and 86% had the right sign. So rev-vdW-DF2 missed our pass mark (0.2 eV and 25%, with differences under 50% off and 85% right in sign). RPBE met it. Trends between faces are barely tested. No measured case had a halogen, a precursor or a large ligand, or was on Mo or a silicide. That check is of clean faces. Among spectators only two values were checked, water's binding among O on Ru and CO's barrier to burning among O on Rh (with 0.44 of a layer, against the measured 0.5), and the mean absolute error was 0.18 eV (20% of the mean size) in rev-vdW-DF2, 0.33 (37%) in r²SCAN+rVV10, 0.18 (21%) in optB88-vdW and 0.27 (30%) in RPBE. These are too few for a pass."], "members": [{"member": "none", "rev-vdW-DF2": -0.13, "r²SCAN+rVV10": -0.24, "optB88-vdW": -0.25, "RPBE": 1.78}, {"member": "(Cp)*, 5 in the cell, or 2.8 a nm² (Cp is cyclopentadienyl, C5H5)", "rev-vdW-DF2": 0.34, "r²SCAN+rVV10": 0.35, "optB88-vdW": 0.0, "RPBE": 2.21}, {"member": "N(CH3)2*, 6 in the cell, or 3.3 a nm²", "note": "Its own record lists doubts.", "rev-vdW-DF2": 0.74, "r²SCAN+rVV10": 0.81, "optB88-vdW": 0.42, "RPBE": 2.15}, {"member": "I*, 8 in the cell, or 4.4 a nm²", "rev-vdW-DF2": 0.11, "r²SCAN+rVV10": 0.14, "optB88-vdW": -0.19, "RPBE": 2.01}, {"member": "Cl*, 16 in the cell, or 8.8 a nm²", "note": "On the lowest proposed path DFT couldn't converge this step's saddle, so the barrier is only an estimate, which may be too high or too low. Its own record lists doubts.", "rev-vdW-DF2": -0.44, "r²SCAN+rVV10": -0.52, "optB88-vdW": -0.67, "RPBE": 1.34}, {"member": "Si*, 16 in the cell, or 8.8 a nm²", "note": "Its own record lists doubts.", "r²SCAN+rVV10": -0.51, "optB88-vdW": -0.58, "RPBE": 1.23}, {"member": "H*, 24 in the cell, or 13.2 a nm²", "note": "On the lowest proposed path DFT found no saddle, and its products relaxed straight back to the reactants. The path may rise further, so the barrier is a lower bound for it. Its own record lists doubts. ", "optB88-vdW": 0.19, "RPBE": 1.89}, {"member": "Ti*, 32 in the cell, or 17.6 a nm²", "note": "Its own record lists doubts.", "rev-vdW-DF2": -3.3, "r²SCAN+rVV10": -3.32, "optB88-vdW": -3.19, "RPBE": -0.33}]}]}